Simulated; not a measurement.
{"formula": "ScHf3C2S2", "space_group": "P3m1", "property": "vacancy", "of": {"defect": "Hf vacancy", "site": ["Hf", "1b", "1/3", "2/3", 0.4975], "charge": 0}, "method": {"name": "r²SCAN supercell, relaxed in a fixed cell", "program": "dft", "known_error": "In 25 pure metals the vacancy's energy was 0.3 eV from the measured one on average and up to 1.1 eV off; no alloy or metallic compound was checked, and of magnetic compounds only two oxides, whose O vacancies were 0.3 and 0.9 eV too high."}, "notes": ["It is in a supercell of 72 atoms that repeats every 10.2 Å.", "In the compound the chemical potential of Hf is at most its element's, and wherever it is lower, the vacancy costs less by as much.", "An element's sites are numbered in the order in which the structure lists them.", "The values leave out spin–orbit coupling."], "structure": {"cell": {"a": 3.391, "c": 12.023}, "sites": [["Sc", "1a", 0, 0, 0], ["Hf", "1a", 0, 0, 0.298], ["Hf", "1b", "1/3", "2/3", 0.4975], ["Hf", "1b", "1/3", "2/3", 0.7991], ["C", "1c", "2/3", "1/3", 0.398], ["C", "1c", "2/3", "1/3", 0.8951], ["S", "1a", 0, 0, 0.6477], ["S", "1b", "1/3", "2/3", 0.1511]], "relaxed_in": "r²SCAN", "starting_structure": "a calculated one from the Open Quantum Materials Database"}, "values": {"formation_energy_with_its_atom_put_in_its_element_eV": 3.76, "the_same_with_no_atom_moved_eV": 4.31, "element_as": "hcp Hf (space group P6_3/mmc)", "change_of_net_moment_muB": 0.0}, "ground_state": {"method": "r²SCAN", "program": "dft", "energy_above_hull_meV_per_atom": 42, "magnetic_order": "none"}, "notes_on_the_results": {"notes": ["Of the sites that DFT relaxed, the cheapest is Hf2.", "Relaxing moves the nearest atoms: 3 C by 0.11 Å outwards; 3 S by 0.03 Å outwards.", "A learned potential (PET-OMat) gave DFT its first guesses, and found no other low minimum by pushing the atoms around this vacancy. Also relaxed: Hf3, 0.39 eV higher (its largest move is C's 0.16 Å); Hf1, 0.60 eV higher (its largest move is C's 0.12 Å). That comparison is only on the relaxation's coarser k-points."]}, "run_times": {"this_property": ["The learned potential PET-OMat, relaxations of a supercell with a vacancy (71 atoms, 3 defect positions): 36 s on 16 vCPUs (AMD EPYC).", "r²SCAN relaxation in a fixed cell, 4 runs (18 k-points): from 37 s (71 atoms, 6 steps) to 2.0 min (71 atoms, 5 steps) on 16 vCPUs, summing to 4.6 min.", "r²SCAN single point, 11 runs: from 25 s (71 atoms, 18 k-points) to 2.9 min (71 atoms, 144 k-points) on 16 vCPUs, summing to 14 min.", "r²SCAN single point (8 atoms, 162 k-points): 24 s on 4 vCPUs (Intel Xeon).", "Together these used 5.1 vCPU-hours.", "Its runs, timed or not, include those on the perfect crystal, but not any shared ones behind its element's energy."]}}